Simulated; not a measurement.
{"series": "Au through sheets with a divacancy", "what_changes": "the sheet", "about": "These values are gathered from the members' own records, and the series may have further members that aren't given here. A pair of members is compared in the methods that have both. The methods disagree on it if two put it in opposite orders, each by more than any stated margin, and it's otherwise too close to tell if one is within that margin. Signs are counted likewise. A percentage is null where the mean size is within the margin. Agreement between methods doesn't show that they're right.", "quantities": [{"quantity": "the barrier for one neutral atom to pass through, from where it lands on the upper face (0 where it falls into the opening; a low one can hide a deep trap, as it leaves out the energy to get away), in eV", "methods_and_checks": ["Plane-wave PAW DFT in our DFT code, on a neutral, free-standing sheet. r²SCAN+rVV10 (in TaS₂ and NbS₂, rev-vdW-DF2) relaxed the minima and paths, which the learned potential PET-MAD-S 1.6 proposed, and the other functionals are single points at its structures. The barriers are unchecked, as we found no measured one for a metal's passage through a known opening. Against related measurements, mostly on supported sheets or bulk crystals, r²SCAN+rVV10 missed two of our marks. Taking a top under the free atom's energy plus 0.3 eV as passable, it gave 4 of 5 reported outcomes (3 of them inferred with DFT's help), but not the only one that was blocked, Au at bilayer silica. For K on graphene it gave a binding 46% (0.46 eV) stronger, and a height just over 7% lower, than those on graphite, against marks of 25% and 7%. It met our marks on 6 bond lengths in graphene's holes (1.2% off on average; 4 are EXAFS fits of N-doped carbon powders) and on adatoms' sites and magnetism (5 of 6 right, but not Co's site). The search can miss a lower path or minimum. A second one, with other random starts and twice the effort, moved 5 of 58 random cases' barriers by over 0.1 eV: one down by 0.4 eV (53%), and four up by 8 to 14%. Another learned potential led DFT to a barrier over 0.1 eV lower in 2 of 27 (by 4 to 5%), and to such a deeper minimum in 1 of 28 (by 7% of its binding). Cells about twice as large moved 10 barriers by 0.05 eV on average (1.5% of their mean, but 45% of the smallest), and their binding energies by up to 7%, though the cases that depend most on the k-mesh weren't among them. In 4 cases VASP, on the same structures, differed by up to 0.02 eV in the barrier (at most 8%) and up to 0.13 eV in the binding energy (29% of that one)."], "members": [{"member": "graphene", "note": "In r²SCAN+rVV10 the opening holds the atom 4.6 eV more tightly than the perfect sheet does, so getting away costs more than passing.", "r²SCAN+rVV10": 0.0, "HSE06+rVV10": 0.0, "rev-vdW-DF2": 0.0, "RPBE": 0.0}, {"member": "monolayer h-BN", "note": "In r²SCAN+rVV10 the opening holds the atom 5.5 eV more tightly than the perfect sheet does, so getting away costs more than passing.", "r²SCAN+rVV10": 0.12, "HSE06+rVV10": 0.1, "rev-vdW-DF2": 0.16, "RPBE": 0.22}], "agreement": {"margin": 0.1, "all methods": {"on_each_member's_sign": {"agree": 0, "disagree": 0, "too_close_to_tell": 2}, "on_each_pair's_order": {"agree": 0, "disagree": 0, "too_close_to_tell": 1}}, "HSE06+rVV10 against r²SCAN+rVV10": {"on_each_member's_sign": {"agree": 0, "disagree": 0, "too_close_to_tell": 2}, "on_each_pair's_order": {"agree": 0, "disagree": 0, "too_close_to_tell": 1}, "mean_difference": -0.01, "mean_absolute_difference_as_percent_of_the_mean_size": null, "mean_absolute_difference_in_changes_between_members_as_percent_of_their_mean_size": 16.7}, "rev-vdW-DF2 against r²SCAN+rVV10": {"on_each_member's_sign": {"agree": 1, "disagree": 0, "too_close_to_tell": 1}, "on_each_pair's_order": {"agree": 1, "disagree": 0}, "mean_difference": 0.02, "mean_absolute_difference_as_percent_of_the_mean_size": null, "mean_absolute_difference_in_changes_between_members_as_percent_of_their_mean_size": 33.3}, "RPBE against r²SCAN+rVV10": {"on_each_member's_sign": {"agree": 1, "disagree": 0, "too_close_to_tell": 1}, "on_each_pair's_order": {"agree": 1, "disagree": 0}, "mean_difference": 0.05, "mean_absolute_difference_as_percent_of_the_mean_size": null, "mean_absolute_difference_in_changes_between_members_as_percent_of_their_mean_size": 83.3}}}, {"quantity": "the atom's binding energy in the deepest minimum that was found at the opening with the sheet's atoms in their places, from the free atom (positive where it binds), in eV", "methods_and_checks": ["Plane-wave PAW DFT in our DFT code, on a neutral, free-standing sheet. r²SCAN+rVV10 (in TaS₂ and NbS₂, rev-vdW-DF2) relaxed the minima and paths, which the learned potential PET-MAD-S 1.6 proposed, and the other functionals are single points at its structures. The barriers are unchecked, as we found no measured one for a metal's passage through a known opening. Against related measurements, mostly on supported sheets or bulk crystals, r²SCAN+rVV10 missed two of our marks. Taking a top under the free atom's energy plus 0.3 eV as passable, it gave 4 of 5 reported outcomes (3 of them inferred with DFT's help), but not the only one that was blocked, Au at bilayer silica. For K on graphene it gave a binding 46% (0.46 eV) stronger, and a height just over 7% lower, than those on graphite, against marks of 25% and 7%. It met our marks on 6 bond lengths in graphene's holes (1.2% off on average; 4 are EXAFS fits of N-doped carbon powders) and on adatoms' sites and magnetism (5 of 6 right, but not Co's site). The search can miss a lower path or minimum. A second one, with other random starts and twice the effort, moved 5 of 58 random cases' barriers by over 0.1 eV: one down by 0.4 eV (53%), and four up by 8 to 14%. Another learned potential led DFT to a barrier over 0.1 eV lower in 2 of 27 (by 4 to 5%), and to such a deeper minimum in 1 of 28 (by 7% of its binding). Cells about twice as large moved 10 barriers by 0.05 eV on average (1.5% of their mean, but 45% of the smallest), and their binding energies by up to 7%, though the cases that depend most on the k-mesh weren't among them. In 4 cases VASP, on the same structures, differed by up to 0.02 eV in the barrier (at most 8%) and up to 0.13 eV in the binding energy (29% of that one)."], "members": [{"member": "graphene", "r²SCAN+rVV10": 5.08, "HSE06+rVV10": 4.98, "rev-vdW-DF2": 4.19, "RPBE": 2.97}, {"member": "monolayer h-BN", "r²SCAN+rVV10": 6.04, "HSE06+rVV10": 5.79, "rev-vdW-DF2": 5.56, "RPBE": 4.51}], "agreement": {"margin": 0.1, "all methods": {"on_each_member's_sign": {"agree": 2, "disagree": 0}, "on_each_pair's_order": {"agree": 1, "disagree": 0}}, "HSE06+rVV10 against r²SCAN+rVV10": {"on_each_member's_sign": {"agree": 2, "disagree": 0}, "on_each_pair's_order": {"agree": 1, "disagree": 0}, "mean_difference": -0.175, "mean_absolute_difference_as_percent_of_the_mean_size": 3.1, "mean_absolute_difference_in_changes_between_members_as_percent_of_their_mean_size": 15.6}, "rev-vdW-DF2 against r²SCAN+rVV10": {"on_each_member's_sign": {"agree": 2, "disagree": 0}, "on_each_pair's_order": {"agree": 1, "disagree": 0}, "mean_difference": -0.685, "mean_absolute_difference_as_percent_of_the_mean_size": 12.3, "mean_absolute_difference_in_changes_between_members_as_percent_of_their_mean_size": 42.7}, "RPBE against r²SCAN+rVV10": {"on_each_member's_sign": {"agree": 2, "disagree": 0}, "on_each_pair's_order": {"agree": 1, "disagree": 0}, "mean_difference": -1.82, "mean_absolute_difference_as_percent_of_the_mean_size": 32.7, "mean_absolute_difference_in_changes_between_members_as_percent_of_their_mean_size": 60.4}}}]}